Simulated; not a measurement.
{"formula": "Nb12IrSn3", "space_group": "Pmmm", "property": "electric field gradients and quadrupole couplings", "method": {"name": "r²SCAN", "program": "dft", "known_error": "These runs use's own PAW data, which differ from the ground state's."}, "notes": ["The gradients are for atoms at rest. Vzz is the tensor's principal value of largest size. A coupling is the size of eQVzz/h, for the isotope's tabulated quadrupole moment Q (Stone, IAEA, INDC(NDS)-0833, 2021). A site's number counts its element's sites in the structure's order.", "Spin–orbit coupling is left out, which can move the gradients at and beside Ir and Sn. In our tests it moved some heavy elements' by next to nothing, and Bi's in Bi₂Se₃ by over half."], "caution": "Some of these results are doubtful; see the notes after them.", "values": {"sites": {"Nb1": {"Vzz_1e21_V_per_m2": -5.87, "asymmetry": 0.07, "isotope": "93Nb", "quadrupole_coupling_size_MHz": 45.4, "highest_NQR_line_MHz": 7.57}, "Nb2": {"Vzz_1e21_V_per_m2": 8.64, "asymmetry": 0.19, "isotope": "93Nb", "quadrupole_coupling_size_MHz": 66.9, "highest_NQR_line_MHz": 11.1}, "Nb3": {"Vzz_1e21_V_per_m2": 9.92, "asymmetry": 0.8, "isotope": "93Nb", "quadrupole_coupling_size_MHz": 76.7, "highest_NQR_line_MHz": 12.1}, "Nb4": {"Vzz_1e21_V_per_m2": -0.81, "asymmetry": 0.98, "isotope": "93Nb", "quadrupole_coupling_size_MHz": 6.28, "highest_NQR_line_MHz": 0.96}, "Nb5": {"Vzz_1e21_V_per_m2": 7.08, "asymmetry": 0.42, "isotope": "93Nb", "quadrupole_coupling_size_MHz": 54.8, "highest_NQR_line_MHz": 9.0}, "Ir": {"Vzz_1e21_V_per_m2": -1.7, "asymmetry": 0.89, "Vzz_axis": "along b", "isotope": "191Ir", "quadrupole_coupling_size_MHz": 33.5, "highest_NQR_line_MHz": 18.8}, "Sn1": {"Vzz_1e21_V_per_m2": 3.28, "asymmetry": 0.14}, "Sn2": {"Vzz_1e21_V_per_m2": 0.72, "asymmetry": 0.08}}}, "structure": {"cell": {"a": 5.243, "b": 5.252, "c": 10.58}, "sites": [["Nb", "2m", 0, 0.2566, 0], ["Nb", "2n", 0, 0.2427, 0.5], ["Nb", "2s", 0.5, 0, 0.1161], ["Nb", "2s", 0.5, 0, 0.3698], ["Nb", "4x", 0.2545, 0.5, 0.2425], ["Ir", "1f", 0.5, 0.5, 0], ["Sn", "1h", 0.5, 0.5, 0.5], ["Sn", "2q", 0, 0, 0.2505]], "relaxed_in": "r²SCAN", "starting_structure": "a calculated one from the Alexandria database"}, "ground_state": {"method": "r²SCAN", "program": "dft", "energy_above_hull_meV_per_atom": 10, "magnetic_order": "none"}, "notes_on_the_results": {"notes": ["At Ir, a coarser mesh of k-points changes the gradient by 9%.", "By Löwdin's projections in the DFT code, Ir's d orbitals hold 7.75 electrons, and dxy + dx²−y² − (dxz + dyz)/2 − dz² is 0.00, with z along the axis of Vzz. These counts move charge from anions to cations, so they compare only between sites with like neighbours, and to about 0.03 electron. A positive imbalance makes Vzz more positive, but uneven p orbitals, which aren't counted, often outweigh it.", "The gradient at Ir is less sure than the known error says.", "At Nb1, Nb2, Nb3, Nb4, Nb5, Sn1 and Sn2, a coarser mesh of k-points may change the gradient by up to a quarter, or by 0.04 × 10²¹ V/m² where it is small.", "Where the asymmetry is near 1, Vzz's sign and axis say little."]}, "run_times": {"this_property": ["r²SCAN single point with electric field gradients (16 atoms, 648 k-points): 4.0 min on 4 vCPUs (Intel Xeon).", "r²SCAN single point with electric field gradients on a coarser k-mesh as a check (16 atoms, 294 k-points): 85 s on 4 vCPUs (Intel Xeon).", "r²SCAN single point (16 atoms, 294 k-points): 20 s on 16 vCPUs (AMD EPYC).", "Together these used 27 vCPU-minutes."]}}